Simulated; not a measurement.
{"formula": "Cu2ZrTe2Se", "space_group": "C2/m", "property": "relaxed structure and formation energy", "method": {"name": "r²SCAN", "program": "dft", "known_error": "On compounds other than oxides and halides in our tests, it missed measured formation enthalpies by 0.06 eV per atom and volumes by 1.6% on average. Its competing phases and elements may have used any of our builds. Put on one zero, their energies agreed within 0.13 meV per atom in nine of ten, but about one magnetic run in fifty ended in another state."}, "notes": ["A learned potential took the relaxation's first steps, and DFT finished it. No distortion of lower symmetry was looked for, except any that an order of spins or orbitals brings, so the crystal may be unstable against one.", "The values with spin–orbit coupling rest on a further run, with no atom moved. All the others leave it out.", "The hull is built from a list of measured and predicted phases of these elements, in the same method. Most of those were relaxed by a learned potential and then loosely by DFT, which in a few left the potential's cell as it was.", "In our tests the cohesive energies of 22 transition metals missed by 0.4 eV per atom on average, and a compound carries its elements' errors in proportion.", "A label such as Cu1 counts that element's sites, in the structure's order.", "Our list of phases has no other structure of this formula, so none was compared.", "r²SCAN puts Cu's and Ag's filled d levels too high, so such a compound's gap is typically 0.6 to 1.1 eV too narrow, and can close."], "caution": "Some of these results are doubtful; see the notes after them.", "values": {"formation_energy_eV_per_atom": -0.716, "energy_above_hull_meV_per_atom": 0, "cohesive_energy_eV_per_atom": 4.14, "band_gap_eV": 0.31, "gap_is_direct": false, "least_direct_gap_eV": 0.49, "density_g_per_cm3": 6.32, "volume_Å3_per_atom": 24.21, "magnetic_order": "none", "formation_energy_with_spin_orbit_eV_per_atom": -0.71, "band_gap_with_spin_orbit_eV": 0.24, "least_direct_gap_with_spin_orbit_eV": 0.44, "dimensions_of_bonding": 3, "is_polar": false, "nearest_neighbours_Å": {"Cu–Se": 2.42, "Cu–Te": 2.58, "Zr–Se": 2.66}, "neighbours": {"Cu1": "2 Se at 2.42 and 2.52 Å, 2 Te at 2.58 Å, 1 Cu at 2.70 Å and 2 Zr at 2.98 Å [CuSe₂Te₂ tetrahedron, angles 102 to 117°]", "Cu2": "4 Te (1 at 2.59, 1 at 2.61 and 2 at 2.67 Å), 2 Cu at 2.64 Å and 1 Zr at 2.88 Å [CuTe₄ tetrahedron, angles 98 to 120°]", "Zr": "2 Se at 2.66 Å, 4 Te (1 at 2.78, 2 at 3.08 and 1 at 3.13 Å) and 3 Cu (1 at 2.88 and 2 at 2.98 Å) [ZrSe₂Te₄ octahedron, uneven bonds, angles 75 to 103°]", "Te1": "3 Cu (1 at 2.59 and 2 at 2.67 Å) and 3 Zr (2 at 3.08 and 1 at 3.13 Å)", "Te2": "3 Cu (2 at 2.58 and 1 at 2.61 Å) and 1 Zr at 2.78 Å", "Se": "2 Cu at 2.42 and 2.52 Å and 2 Zr at 2.66 Å"}, "lowest_mixture_of_other_formulas": [{"formula": "Cu2ZrTe3", "space_group": "C2/m", "share_of_atoms": 0.5, "formation_energy_eV_per_atom": -0.607, "structure_is_from": "the Materials Project"}, {"formula": "ZrSe2", "space_group": "P-3m1", "share_of_atoms": 0.25, "formation_energy_eV_per_atom": -1.577, "structure_is_from": "the Materials Project"}, {"formula": "Cu7Te4", "space_group": "P-3m1", "share_of_atoms": 0.229, "formation_energy_eV_per_atom": -0.081, "structure_is_from": "OQMD"}, {"formula": "Cu", "share_of_atoms": 0.021}], "energy_above_that_mixture_meV_per_atom": 0}, "structure": {"cell": {"a": 20.004, "b": 4.04, "c": 7.271, "beta": 98.58}, "sites": [["Cu", "4i", 0.0454, 0, 0.1577], ["Cu", "4i", 0.2866, 0, 0.5765], ["Zr", "4i", 0.3583, 0, 0.9504], ["Te", "4i", 0.2496, 0, 0.2191], ["Te", "4i", 0.4184, 0, 0.6298], ["Se", "4i", 0.0812, 0, 0.8535]], "relaxed_in": "r²SCAN", "before_relaxation": {"source": "a calculated one, made by putting other elements into a structure from the Materials Project or the Crystallography Open Database and relaxing it with the learned potential PET-OMat", "space_group": "C2/m", "cell": {"a": 20.175, "b": 4.043, "c": 7.283, "beta": 98.72}, "sites": [["Cu", "4i", 0.0462, 0, 0.1594], ["Cu", "4i", 0.2864, 0, 0.5756], ["Zr", "4i", 0.3588, 0, 0.9479], ["Te", "4i", 0.2496, 0, 0.2152], ["Te", "4i", 0.4177, 0, 0.6255], ["Se", "4i", 0.0804, 0, 0.8531]]}}, "notes_on_the_results": {"notes": ["With a gap as narrow as this crystal's, r²SCAN can put the wrong valley lowest, as it does in Ge.", "Through its 2 Te and 2 Se, Cu1 shares edges with 1 Cu and 2 Zr, and corners with 4 Cu (Cu–Te–Cu 103 to 106°) and 2 Zr. Through its 4 Te, Cu2 shares a face with 1 Zr, edges with 2 Cu, and corners with 4 Cu (Cu–Te–Cu 98 to 106°) and 7 Zr. Through its 4 Te and 2 Se, Zr shares a face with 1 Cu, edges with 2 Cu and 4 Zr, and corners with 9 Cu.", "The formation energy is relative to fcc Cu, ω-Zr (lower in r²SCAN than its usual form), trigonal Te and trigonal Se.", "No moments survive from a start with parallel spins.", "The band gap is indirect, from Γ to the zone-boundary point k = (0, 0, 0.5). The least direct gap lies at a point near k = (0.14, 0, 0.14). Here k is in the reciprocal axes of the conventional cell."]}, "run_times": {"relaxation_and_ground_state": ["The learned potential PET-MAD, first guess at the structure, which DFT may not use (12 atoms): 12 s on 4 vCPUs (AMD EPYC).", "r²SCAN single point, 6 runs (12 atoms): from 12 s (48 k-points, light settings) to 27 s (160 k-points) on 4 vCPUs (AMD EPYC), summing to 1.9 min.", "r²SCAN relaxation (12 atoms, 80 k-points, 6 steps): 14 s on 16 vCPUs (AMD EPYC).", "r²SCAN single point with band energies (12 atoms, 100 k-points, bands at 130 k-points): 18 s on 16 vCPUs (AMD EPYC).", "r²SCAN single point with band energies (12 atoms, 100 k-points, bands at 21 k-points): 28 s on 4 vCPUs (AMD EPYC).", "r²SCAN+SOC single point with band energies (12 atoms, 48 k-points, bands at 13 k-points): 17 s on 16 vCPUs (AMD EPYC).", "Together these used 23 vCPU-minutes."]}}